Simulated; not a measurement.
{"formula": "Co2PoO3Cl2", "space_group": "P2_1/m", "property": "altermagnetism and spin splitting", "method": {"name": "r²SCAN+U+rVV10 (U = 2.3 eV on Co)", "program": "dft", "known_error": "Its classing of a given order agreed with a second analysis for all 137 antiferromagnets in our tests, so it is as sure as the calculated order and structure."}, "notes": ["These values belong to the calculated collinear order, which may well not be the real one, and another order would have others.", "The values leave out spin–orbit coupling.", "The remaining notes are on the crystal's structure and ground state.", "Nearly all the compounds of Po from which the hull is built are copies of like elements' compounds, so a missing competing phase is likelier than usual.", "Without spin–orbit coupling, the gap in r²SCAN+U+rVV10 of a compound of Pb, Bi or Po can be far wider than the real one, as it is in PbTe and Bi₂Te₃.", "With spin–orbit coupling a gap in r²SCAN+U+rVV10 is usually too narrow, so it needn't be nearer the real one than the gap without.", "r²SCAN+U+rVV10 can choose the wrong magnetic order, or give one to a crystal that really has none."], "caution": "The crystal's structure or ground state is in some doubt; see the notes after the results.", "structure": {"cell": {"a": 5.112, "b": 6.791, "c": 8.021, "beta": 105.48}, "sites": [["Co", "2a", 0, 0, 0], ["Co", "2e", 0.2695, 0.25, 0.8055], ["Po", "2e", 0.6012, 0.25, 0.2697], ["O", "2e", 0.2452, 0.25, 0.0727], ["O", "4f", 0.2408, 0.5341, 0.8395], ["Cl", "2e", 0.1676, 0.25, 0.4935], ["Cl", "2e", 0.7427, 0.25, 0.7855]], "relaxed_in": "r²SCAN+U+rVV10 (U = 2.3 eV on Co)", "starting_structure": "a guess, made by putting other elements into another crystal's structure, with its cell estimated from like compounds, by learned potentials and a fit to DFT's volumes"}, "values": {"is_altermagnet": false, "largest_spin_moment_within_a_sphere_μB": 2.56, "best_other_order_less_best_altermagnet_meV_per_magnetic_atom": -9.4}, "ground_state": {"method": "r²SCAN+U+rVV10", "program": "dft", "energy_above_hull_meV_per_atom": 12, "magnetic_order": "antiferromagnetic"}, "notes_on_the_results": {"notes": ["In the calculated order, spins are opposed in half of the Co1–Co2 pairs at 2.89 Å and in all of the Co1–Co1 pairs at 3.40 Å. An element's sites are numbered as they come in the structure. The real crystal's pattern can be another.", "It isn't an altermagnet, since a translation takes one spin's atoms to the other's, which makes the two spins' bands the same at every k-point. Of the orders that were searched, the best altermagnet lies 9.4 meV per Co higher. That compares the best order of each sort on the structure and k-points of the search's rougher runs, and so leaves out what each gains by relaxing.", "The remaining notes are on the crystal's structure and ground state.", "The ground state's band edges weren't searched for again with spin–orbit coupling, so its gap with that may be too wide."]}}